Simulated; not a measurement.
{"formula": "Sr2Zn5Ge3", "space_group": "Ibam", "property": "Bader charges", "method": {"name": "r²SCAN, with Bader's analysis of the density", "program": "our DFT code", "known_error": "In our tests on over 100 crystals, our DFT code's and VASP's mean charges of an element differed by 0.01 e in the median, and by about 0.3 e at most, in perchlorates, where our DFT code's match a calculation with all the electrons."}, "notes": ["Sites are numbered by element in the order of the structure's list, and are given only where an element's atoms differ by 0.05 e or more.", "A Bader charge is not an oxidation state: in a salt it's usually smaller, and in an alloy it also counts how the atoms share the space.", "Our own script averages the atoms' charges, and gives any maximum of the density on a bond between two like atoms of a non-metal or metalloid to those atoms.", "Electrons between the atoms, as in an electride, count as an atom's unless the density has a maximum there."], "values": {"mean_charges_e": {"Sr": 1.38, "Zn": -0.04, "Ge": -0.85}, "charges_of_unlike_sites_e": {"Zn1": 0.16, "Zn2": -0.01, "Zn3": -0.17, "Ge1": -0.64, "Ge2": -0.96}, "mean_basin_volumes_Å3": {"Sr": 18.8, "Zn": 17.5, "Ge": 24.7}}, "structure": {"cell": {"a": 10.768, "b": 12.258, "c": 6.038}, "sites": [["Sr", "8j", 0.2429, 0.376, 0], ["Zn", "4a", 0, 0, 0.25], ["Zn", "8g", 0, 0.2388, 0.25], ["Zn", "8j", 0.1257, 0.6291, 0], ["Ge", "4b", 0.5, 0, 0.25], ["Ge", "8j", 0.1398, 0.1233, 0]], "relaxed_in": "r²SCAN", "starting_structure": "a calculated one from the Alexandria database"}, "ground_state": {"method": "r²SCAN", "program": "our DFT code", "energy_above_hull_meV_per_atom": 6, "magnetic_order": "none"}, "run_times": {"this_property": ["Our DFT code, r²SCAN single point with Bader charges (20 atoms, 256 k-points): 33 s on 16 vCPUs (Intel Xeon)."]}}